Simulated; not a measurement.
{"material": "Sb(0001) on SnO₂(110) (rutile structure)", "family": "metal films on oxides and halides", "design": {"metal": "Sb(0001)", "substrate": "SnO2(110)"}, "interface": "Sb(0001) on SnO₂(110) (rutile structure)", "metal_structure": "α-arsenic", "model": "A clean film on a clean face, at 0 K. It is strained to a common cell with at least six of its atoms to a layer, and never to a smaller one or a multiple of that, even where the two lattices match, so it usually meets the face at many different sites. The work of adhesion is the work to part them, or twice the metal's surface energy if that is less. The contact angle follows from it by the Young–Dupré equation.", "method": "r²SCAN+rVV10 with PAW at 450 eV, in the DFT code. The learned potential PET-MAD searched for the face's reconstruction and the film's placing, and DFT relaxed the lowest that it found, with the ceramic's lower half held and the film's outer layers rigid. There is no dipole correction. Each material's crystal and surface energy, and an insulator's band edges, were calculated once beforehand, and aren't among this design's timed runs.", "check_against_measurements": {"summary": "The work of adhesion was compared with published wetting, mostly read at second hand (Harding 1970, Ogino 1973, Li 1992, Gladkikh 2015, and others). Nearly all is of liquid drops, whose works were divided by 0.78, the median ratio of the liquids' measured tensions to the calculated surface energies. On 46 pairs, changes were 0.73 J/m² off, against 0.84 for predicting none, but changes of substrate alone were no better than predicting none, and Fe, Co and Ni on silica came out about 1 J/m² too low. So the least change is supported only for a change of metal. A single contact angle, fitted to all pairs, does better, at 0.60. Pairs that reacted in the laboratory were left out, though some are allowed here, such as Ti on MgO. The angle was not scored, and the height and the barrier are unchecked. Three pairs that were found later, on Y₂O₃ and BaTiO₃, were missed by 0.4 to 0.6 J/m², and leave those figures nearly as they are. Only 16 of the listed crystals were compared, so the rest are unchecked, as are films of Sb, Bi and compounds.", "properties": {"work of adhesion": {"bar": "missed, with an error in a change of 0.73 J/m² where at most 0.45 was allowed, and 73% of signs right where 80% were needed", "least_change_taken_as_resolved": "0.8 J/m²"}}, "failed": {"a work of adhesion's change between two substrates": "an error in a change of 0.68 J/m², against a bar of 0.45 and 0.60 for predicting no change"}}, "warnings": ["A barrier below about 1 eV may be no barrier at all, since r²SCAN's Fermi level stops near its own conduction edge, which lies up to 0.8 eV below HSE06's."], "caution": "Some of these results are doubtful; see the notes after them.", "work_of_adhesion_J_per_m2": 0.6, "work_to_part_J_per_m2": 0.63, "work_to_part_before_sides_relax_J_per_m2": 0.8, "work_to_part_by_PET_MAD_J_per_m2": 0.38, "given_back_as_sides_relax_J_per_m2": {"film": 0.04, "ceramic": 0.13}, "contact_angle_degrees": 0, "metal_surface_energy_J_per_m2": 0.3, "ceramic_surface_energy_mean_of_both_faces_J_per_m2": 1.61, "first_layer_above_highest_ceramic_atom_angstrom": 2.05, "first_layer_to_nearest_ceramic_atom": {"Sb–O": {"least_angstrom": 2.16, "mean_angstrom": 2.92, "film_atoms": 8, "film_atoms_near_the_least": 2, "near_means_within_angstrom": 0.35}, "Sb–Sn": {"least_angstrom": 3.32, "mean_angstrom": 3.59, "film_atoms": 8, "film_atoms_near_the_least": 5, "near_means_within_angstrom": 0.35}}, "in_the_top_angstrom_of_a_cell_of_the_bare_face": "1 O", "area_angstrom2": 128.8, "film_principal_strains": [0.0204, -0.0275], "angle_as_laid_between_film_shortest_in_plane_bond_and_face_shortest_repeat_degrees": 22.8, "k_mesh": [4, 2, 1], "electron_barrier_with_HSE06_edges_eV": -0.57, "ceramic_HSE06_gap_on_its_mesh_eV": 2.92, "barrier_range_over_the_middle_atoms_eV": 0.97, "barrier_definition": "The bulk's HSE06 conduction edge, lined up on the electrostatic potential at the slab's middle atoms, less the slab's r²SCAN+rVV10 Fermi level. The range is the span of those atoms' line-ups. That span is between single sites of a thin, relaxed slab, and isn't the mean's error. In 173 test designs the innermost atoms alone moved the mean by at most about 0.25 eV.", "bulk_HSE06_and_r2SCAN_edges_seconds_on_16_CPUs": 33, "crystals": ["Sb is indexed in R-3m, with a = 4.328 Å, c = 11.344 Å, as DFT relaxed it. It started from the Crystallography Open Database's entry 9009655, which PET-MAD relaxed first."], "structure_relaxed_by_PET_MAD": {"cell_angstrom": [[-6.712, 3.197, 0.0], [-6.712, -15.987, 0.0], [0.0, 0.0, 31.799]], "elements": ["O", "O", "O", "O", "O", "O", "Sn", "Sn", "Sn", "Sn", "Sn", "Sn", "Sn", "Sn", "Sn", "Sn", "Sn", "Sn", "O", "O", "O", "O", "O", "O", "O", "O", "O", "O", "O", "O", "O", "O", "O", "O", "O", "O", "O", "O", "O", "O", "O", "O", "Sn", "Sn", "Sn", "Sn", "Sn", "Sn", "Sn", "Sn", "Sn", "Sn", "Sn", "Sn", "O", "O", "O", "O", "O", "O", "O", "O", "O", "O", "O", "O", "O", "O", "O", "O", "O", "O", "O", "O", "O", "O", "O", "O", "Sn", "Sn", "Sn", "Sn", "Sn", "Sn", "Sn", "Sn", "Sn", "Sn", "Sn", "Sn", "O", "O", "O", "O", "O", "O", "O", "O", "O", "O", "O", "O", "O", "O", "O", "O", "O", "O", "Sb", "Sb", "Sb", "Sb", "Sb", "Sb", "Sb", "Sb", "Sb", "Sb", "Sb", "Sb", "Sb", "Sb", "Sb", "Sb", "Sb", "Sb", "Sb", "Sb", "Sb", "Sb", "Sb", "Sb", "Sb", "Sb", "Sb", "Sb", "Sb", "Sb", "Sb", "Sb", "Sb", "Sb", "Sb", "Sb", "Sb", "Sb", "Sb", "Sb", "Sb", "Sb", "Sb", "Sb", "Sb", "Sb", "Sb", "Sb"], "positions_angstrom": [[-10.069, -12.79, 5.5], [-10.069, -9.592, 5.5], [-10.069, -6.395, 5.5], [-3.357, -6.395, 5.5], [-3.357, 0.0, 5.5], [-3.357, -3.197, 5.5], [-6.712, -12.79, 6.886], [-6.712, -9.592, 6.886], [-6.712, -6.395, 6.886], [-6.712, -3.198, 6.886], [-0.0, -0.0, 6.886], [-6.712, -0.0, 6.886], [-10.068, -11.191, 6.672], [-10.068, -7.994, 6.672], [-3.356, -7.994, 6.672], [-3.356, -4.796, 6.672], [-3.356, 1.599, 6.672], [-3.356, -1.599, 6.672], [-12.18, -11.191, 6.657], [-5.468, -11.191, 6.657], [-5.468, -7.994, 6.657], [-5.468, -4.796, 6.657], [-5.468, 1.598, 6.657], [-5.468, -1.599, 6.657], [-7.956, -11.191, 6.657], [-7.956, -7.994, 6.657], [-7.956, -4.796, 6.657], [-7.956, -1.599, 6.657], [-7.956, -14.389, 6.657], [-1.244, -1.599, 6.657], [-10.067, -12.79, 8.12], [-10.067, -9.592, 8.12], [-10.067, -6.395, 8.12], [-3.355, -6.395, 8.12], [-3.355, -0.0, 8.12], [-3.355, -3.198, 8.12], [-6.712, -12.79, 8.879], [-6.712, -9.592, 8.879], [-6.712, -6.395, 8.879], [-6.712, -3.197, 8.879], [-0.0, -0.0, 8.879], [-6.712, -0.0, 8.879], [-10.068, -12.79, 10.178], [-10.068, -9.592, 10.178], [-10.068, -6.395, 10.178], [-3.356, -6.395, 10.178], [-3.356, 0.0, 10.178], [-3.356, -3.197, 10.178], [-6.712, -11.191, 10.178], [-6.712, -7.994, 10.178], [-6.712, -4.796, 10.178], [-6.712, -1.599, 10.178], [-6.712, -14.388, 10.178], [-6.712, 1.599, 10.178], [-8.764, -11.191, 10.178], [-8.764, -7.994, 10.178], [-8.764, -4.796, 10.178], [-2.052, -4.796, 10.178], [-8.764, -14.388, 10.178], [-2.052, -1.599, 10.178], [-11.371, -11.191, 10.178], [-11.371, -7.994, 10.178], [-4.66, -7.994, 10.178], [-4.66, -4.796, 10.178], [-4.66, 1.599, 10.178], [-4.66, -1.599, 10.178], [-6.721, -12.787, 11.489], [-6.698, -9.598, 11.477], [-6.711, -6.396, 11.526], [-6.704, -3.199, 11.498], [-0.004, 0.006, 11.489], [-6.723, 0.0, 11.544], [-10.067, -12.758, 12.251], [-10.062, -9.593, 12.271], [-10.064, -6.42, 12.261], [-3.344, -6.402, 12.296], [-3.365, 0.022, 12.31], [-3.364, -3.193, 12.259], [-6.714, -12.781, 13.471], [-6.692, -9.602, 13.451], [-6.709, -6.413, 13.547], [-6.657, -3.203, 13.49], [0.023, 0.028, 13.475], [-6.768, 0.017, 13.583], [-10.064, -11.174, 13.675], [-10.047, -8.015, 13.659], [-3.338, -8.032, 13.609], [-3.34, -4.786, 13.633], [-3.364, 1.659, 13.606], [-3.36, -1.598, 13.63], [-12.162, -11.161, 13.681], [-5.45, -11.19, 13.762], [-5.429, -8.025, 13.721], [-5.42, -4.814, 13.72], [-5.463, 1.618, 13.749], [-5.442, -1.577, 13.748], [-7.958, -11.185, 13.712], [-7.952, -8.034, 13.708], [-7.949, -4.775, 13.753], [-7.974, -1.658, 13.735], [-7.97, -14.377, 13.758], [-1.286, -1.515, 13.688], [-10.068, -12.787, 14.886], [-10.069, -9.59, 14.918], [-9.986, -6.397, 14.887], [-3.412, -6.421, 14.918], [-3.367, 0.048, 14.942], [-3.279, -3.183, 14.876], [-6.778, -7.101, 17.095], [-9.276, -3.663, 16.915], [-8.478, -11.159, 17.166], [-11.031, -7.62, 17.091], [-10.104, -15.277, 16.986], [-12.656, -11.564, 17.155], [-11.913, -19.293, 16.999], [-14.216, -15.741, 16.875], [-11.239, -5.074, 18.521], [-6.99, -4.743, 18.726], [-12.986, -9.081, 18.704], [-8.759, -8.627, 18.587], [-14.591, -13.242, 18.469], [-10.45, -12.557, 18.675], [-16.275, -17.156, 18.364], [-12.066, -16.79, 18.499], [-9.057, -6.285, 21.007], [-4.862, -5.885, 21.007], [-10.735, -10.282, 21.007], [-6.54, -9.882, 21.007], [-12.413, -14.279, 21.007], [-8.218, -13.879, 21.007], [-14.091, -18.276, 21.007], [-9.896, -17.876, 21.007], [-6.82, -7.351, 22.518], [-9.337, -3.754, 22.518], [-8.498, -11.348, 22.518], [-11.015, -7.751, 22.518], [-10.176, -15.345, 22.518], [-12.693, -11.747, 22.518], [-11.854, -19.341, 22.518], [-14.371, -15.744, 22.518], [-11.295, -5.219, 24.789], [-7.1, -4.82, 24.789], [-12.972, -9.216, 24.789], [-8.778, -8.816, 24.789], [-14.65, -13.213, 24.789], [-10.456, -12.813, 24.789], [-16.328, -17.21, 24.789], [-12.134, -16.81, 24.789], [-9.057, -6.285, 26.299], [-4.862, -5.885, 26.299], [-10.735, -10.282, 26.299], [-6.54, -9.882, 26.299], [-12.413, -14.279, 26.299], [-8.218, -13.879, 26.299], [-14.091, -18.276, 26.299], [-9.896, -17.876, 26.299]]}, "structure_relaxed_by_DFT": {"cell_angstrom": [[-6.712, 3.197, 0.0], [-6.712, -15.987, 0.0], [0.0, 0.0, 31.799]], "elements": ["O", "O", "O", "O", "O", "O", "Sn", "Sn", "Sn", "Sn", "Sn", "Sn", "Sn", "Sn", "Sn", "Sn", "Sn", "Sn", "O", "O", "O", "O", "O", "O", "O", "O", "O", "O", "O", "O", "O", "O", "O", "O", "O", "O", "O", "O", "O", "O", "O", "O", "Sn", "Sn", "Sn", "Sn", "Sn", "Sn", "Sn", "Sn", "Sn", "Sn", "Sn", "Sn", "O", "O", "O", "O", "O", "O", "O", "O", "O", "O", "O", "O", "O", "O", "O", "O", "O", "O", "O", "O", "O", "O", "O", "O", "Sn", "Sn", "Sn", "Sn", "Sn", "Sn", "Sn", "Sn", "Sn", "Sn", "Sn", "Sn", "O", "O", "O", "O", "O", "O", "O", "O", "O", "O", "O", "O", "O", "O", "O", "O", "O", "O", "Sb", "Sb", "Sb", "Sb", "Sb", "Sb", "Sb", "Sb", "Sb", "Sb", "Sb", "Sb", "Sb", "Sb", "Sb", "Sb", "Sb", "Sb", "Sb", "Sb", "Sb", "Sb", "Sb", "Sb", "Sb", "Sb", "Sb", "Sb", "Sb", "Sb", "Sb", "Sb", "Sb", "Sb", "Sb", "Sb", "Sb", "Sb", "Sb", "Sb", "Sb", "Sb", "Sb", "Sb", "Sb", "Sb", "Sb", "Sb"], "positions_angstrom": [[-10.069, -12.79, 5.5], [-10.069, -9.592, 5.5], [-10.069, -6.395, 5.5], [-3.357, -6.395, 5.5], [-3.357, 0.0, 5.5], [-3.357, -3.197, 5.5], [-6.712, -12.79, 6.886], [-6.712, -9.592, 6.886], [-6.712, -6.395, 6.886], [-6.712, -3.198, 6.886], [-0.0, -0.0, 6.886], [-6.712, -0.0, 6.886], [-10.068, -11.191, 6.672], [-10.068, -7.994, 6.672], [-3.356, -7.994, 6.672], [-3.356, -4.796, 6.672], [-3.356, 1.599, 6.672], [-3.356, -1.599, 6.672], [-12.18, -11.191, 6.657], [-5.468, -11.191, 6.657], [-5.468, -7.994, 6.657], [-5.468, -4.796, 6.657], [-5.468, 1.598, 6.657], [-5.468, -1.599, 6.657], [-7.956, -11.191, 6.657], [-7.956, -7.994, 6.657], [-7.956, -4.796, 6.657], [-7.956, -1.599, 6.657], [-7.956, -14.389, 6.657], [-1.244, -1.599, 6.657], [-10.067, -12.79, 8.12], [-10.067, -9.592, 8.12], [-10.067, -6.395, 8.12], [-3.355, -6.395, 8.12], [-3.355, -0.0, 8.12], [-3.355, -3.198, 8.12], [-6.712, -12.79, 8.879], [-6.712, -9.592, 8.879], [-6.712, -6.395, 8.879], [-6.712, -3.197, 8.879], [-0.0, 0.0, 8.879], [-6.712, 0.0, 8.879], [-10.068, -12.79, 10.178], [-10.068, -9.592, 10.178], [-10.068, -6.395, 10.178], [-3.356, -6.395, 10.178], [-3.356, 0.0, 10.178], [-3.356, -3.197, 10.178], [-6.712, -11.191, 10.178], [-6.712, -7.994, 10.178], [-6.712, -4.796, 10.178], [-6.712, -1.599, 10.178], [-6.712, -14.388, 10.178], [-6.712, 1.599, 10.178], [-8.764, -11.191, 10.178], [-8.764, -7.994, 10.178], [-8.764, -4.796, 10.178], [-2.052, -4.796, 10.178], [-8.764, -14.388, 10.178], [-2.052, -1.599, 10.178], [-11.371, -11.191, 10.178], [-11.371, -7.994, 10.178], [-4.66, -7.994, 10.178], [-4.66, -4.796, 10.178], [-4.66, 1.599, 10.178], [-4.66, -1.599, 10.178], [-6.724, -12.787, 11.483], [-6.702, -9.602, 11.468], [-6.717, -6.4, 11.532], [-6.707, -3.198, 11.492], [-0.004, 0.007, 11.482], [-6.727, 0.002, 11.531], [-10.07, -12.764, 12.235], [-10.074, -9.6, 12.253], [-10.079, -6.425, 12.245], [-3.354, -6.408, 12.264], [-3.375, 0.021, 12.274], [-3.367, -3.196, 12.242], [-6.73, -12.788, 13.475], [-6.712, -9.613, 13.449], [-6.723, -6.42, 13.585], [-6.692, -3.204, 13.5], [-0.0, 0.021, 13.479], [-6.778, 0.014, 13.585], [-10.083, -11.181, 13.663], [-10.061, -8.023, 13.639], [-3.36, -8.032, 13.595], [-3.367, -4.79, 13.614], [-3.383, 1.649, 13.585], [-3.381, -1.602, 13.612], [-12.17, -11.169, 13.627], [-5.458, -11.2, 13.728], [-5.439, -8.05, 13.683], [-5.437, -4.807, 13.674], [-5.47, 1.62, 13.721], [-5.455, -1.579, 13.704], [-7.984, -11.193, 13.669], [-7.98, -8.052, 13.664], [-7.985, -4.78, 13.722], [-8.008, -1.651, 13.707], [-7.994, -14.38, 13.733], [-1.311, -1.523, 13.652], [-10.086, -12.795, 14.866], [-10.098, -9.597, 14.903], [-9.996, -6.41, 14.87], [-3.472, -6.416, 14.884], [-3.387, 0.034, 14.904], [-3.318, -3.185, 14.863], [-6.766, -7.042, 16.958], [-9.208, -3.657, 16.858], [-8.445, -11.159, 17.097], [-11.056, -7.592, 16.997], [-10.093, -15.216, 16.937], [-12.643, -11.535, 17.084], [-11.903, -19.276, 16.911], [-14.206, -15.708, 16.814], [-11.241, -5.04, 18.418], [-7.003, -4.712, 18.67], [-12.973, -9.056, 18.678], [-8.743, -8.582, 18.451], [-14.574, -13.217, 18.402], [-10.441, -12.545, 18.618], [-16.269, -17.131, 18.286], [-12.045, -16.775, 18.421], [-9.046, -6.293, 20.963], [-4.852, -5.894, 20.963], [-10.724, -10.29, 20.963], [-6.53, -9.89, 20.963], [-12.402, -14.287, 20.963], [-8.208, -13.887, 20.963], [-14.08, -18.284, 20.963], [-9.886, -17.884, 20.963], [-6.809, -7.359, 22.473], [-9.326, -3.762, 22.473], [-8.487, -11.356, 22.473], [-11.004, -7.759, 22.473], [-10.165, -15.353, 22.473], [-12.682, -11.756, 22.473], [-11.843, -19.35, 22.473], [-14.36, -15.752, 22.473], [-11.284, -5.228, 24.744], [-7.089, -4.828, 24.744], [-12.962, -9.224, 24.744], [-8.767, -8.825, 24.744], [-14.64, -13.221, 24.744], [-10.445, -12.822, 24.744], [-16.318, -17.218, 24.744], [-12.123, -16.818, 24.744], [-9.046, -6.293, 26.254], [-4.852, -5.894, 26.254], [-10.724, -10.29, 26.254], [-6.53, -9.89, 26.254], [-12.402, -14.287, 26.254], [-8.208, -13.887, 26.254], [-14.08, -18.284, 26.254], [-9.886, -17.884, 26.254]]}, "work_of_adhesion_is_capped": "The calculated work to part is larger than the metal's own work of cohesion, so the work of adhesion is the latter. The work to part is the interface's, and a margin of under about 0.1 J/m² doesn't settle which would break first.", "notes_on_the_results": {"known_limit": "The size of a negative barrier is unsure. Such a value says only that this method finds no barrier, with r²SCAN+rVV10's Fermi level above even HSE06's bulk conduction edge. Electrons can then enter the ceramic and bend its bands over 1 to 3 nm, so the value depends on the depth at which it's read, which here is the middle of a thin slab. On TiO₂ and titanates, and less so on NaTaO₃ and WO₃, a negative value may come more from the line-up than from bending, as it depends on which atoms place the edge. Which atoms place the edge correctly wasn't established."}, "run_times": ["search of a film's placings with PET-MAD (156 atoms): 118 s on 16 vCPUs (AMD EPYC).", "r²SCAN+rVV10 relaxation of a slab, 5 runs (48 to 156 atoms): 164 to 551 s each on 16 vCPUs (AMD EPYC, Intel Xeon).", "r²SCAN+rVV10 levels of a slab (156 atoms): 207 s on 16 vCPUs (AMD EPYC)."]}